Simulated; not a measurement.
{"formula": "CrAlB4", "space_group": "Immm", "property": "plasma frequency and Fermi velocity", "method": {"name": "r²SCAN", "program": "The DFT code and BoltzTraP2 26.3.1", "known_error": "In our tests on 28 metals, its plasma frequencies missed the measured ones by 13% in the median and were mostly too high, most of all in the magnets Fe and FeSn, at 1.7 and 2.6 times the measured."}, "notes": ["BoltzTraP2 interpolated the bands from 12960 irreducible k-points. The sums over the Fermi surface are at 300 K, without spin–orbit coupling. The plasma frequency is Drude's, unscreened. All electrons are taken to have one mean free path λ, which isn't calculated. Correlations that make electrons heavier are left out.", "These are the figures of the magnetic order that is given, and can change much with that order.", "The remaining notes are on the crystal's structure and ground state.", "r²SCAN puts the magnetic metals Cr, Fe and Co too low in energy beside many of their compounds, so one that has been made can seem unstable, most of all where that element is among its competing phases.", "r²SCAN can give a metal moments that are too large, or that the real one lacks, and can choose the wrong order."], "values": {"plasma_frequency_eV": 2.54, "rms_fermi_velocity_1e5_m_per_s": 3.76, "resistivity_times_mean_free_path_1e-16_ohm_m2": 31.8, "lowest_plasma_frequency_eV": 1.8, "highest_plasma_frequency_eV": 3.12, "resistivity_times_mean_free_path_along_best_axis_1e-16_ohm_m2": 23.6, "resistivity_times_mean_free_path_along_worst_axis_1e-16_ohm_m2": 54.0}, "structure": {"cell": {"a": 2.99, "b": 5.128, "c": 6.331}, "sites": [["Cr", "2a", 0, 0, 0], ["Al", "2c", 0.5, 0.5, 0], ["B", "8l", 0, 0.3335, 0.2469]], "relaxed_in": "r²SCAN", "starting_structure": "a calculated one from the Alexandria database"}, "ground_state": {"method": "r²SCAN", "program": "dft", "energy_above_hull_meV_per_atom": 31, "magnetic_order": "antiferromagnetic"}, "notes_on_the_results": {"notes": ["The plasma frequency is 3.12 eV along b, 2.52 along c and 1.80 along a, with a root mean square of 2.54. On their own k-mesh, these sums have 0.14 states per eV and atom at the Fermi level.", "The resistivity times λ is 23.6 × 10⁻¹⁶ Ω m² along b, 29.8 along c and 54.0 along a, with a harmonic mean of 31.8."]}, "run_times": {"this_property": ["r²SCAN single point with band energies, 25 runs (12 atoms, 924 k-points, spin-polarised): from 10 s (bands at 144 k-points) to 28 s (bands at 1,296 k-points) on 16 vCPUs (AMD EPYC), summing to 7.1 min.", "BoltzTraP2, band interpolation and Boltzmann transport, 4 runs (12 atoms, 6 bands): from 5 s (144 irreducible k-points) to 31 s (2,360 irreducible k-points) on 4 vCPUs (AMD EPYC), summing to 48 s.", "BoltzTraP2, band interpolation and Boltzmann transport, 2 runs (12 atoms, 6 bands): 2.1 min (6,384 irreducible k-points) and 10 min (12,960 irreducible k-points) on 32 vCPUs.", "Together these used 8.6 vCPU-hours."]}}